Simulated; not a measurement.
{"formula": "YOF", "space_group": "Pnma", "property": "electric field gradients and quadrupole couplings", "method": {"name": "r²SCAN", "program": "dft", "known_error": "In our tests on 74 crystals, 83 quadrupole couplings of various elements lay typically 10% from the measured ones, and within 25% four times in five, though small ones can be far off."}, "notes": ["The gradients are for atoms at rest. Vzz is the tensor's principal value of largest size. A coupling is the size of eQVzz/h, for the isotope's tabulated quadrupole moment Q (Stone, IAEA, INDC(NDS)-0833, 2021).", "The remaining notes are on the crystal's structure and ground state.", "The gap in r²SCAN is typically 20 to 30% too narrow, by our tests."], "caution": "Some of these results are doubtful; see the notes after them.", "values": {"sites": {"Y": {"Vzz_1e21_V_per_m2": 7.95, "asymmetry": 0.81}, "O": {"Vzz_1e21_V_per_m2": 0.63, "asymmetry": 0.96, "Vzz_axis": "along b", "isotope": "17O", "quadrupole_coupling_size_MHz": 0.39, "highest_NQR_line_MHz": 0.104}, "F": {"Vzz_1e21_V_per_m2": -1.18, "asymmetry": 0.38}}}, "structure": {"cell": {"a": 7.617, "b": 3.798, "c": 5.41}, "sites": [["Y", "4c", 0.128, 0.25, 0.2118], ["O", "4c", 0.3605, 0.25, 0.4831], ["F", "4c", 0.3939, 0.25, 0.9834]], "relaxed_in": "r²SCAN", "starting_structure": "a calculated one from the Open Quantum Materials Database"}, "ground_state": {"method": "r²SCAN", "program": "dft", "energy_above_hull_meV_per_atom": 13, "magnetic_order": "none"}, "notes_on_the_results": {"notes": ["By Löwdin's projections, O's p orbital along the axis of Vzz holds 1.67 electrons, and the two across it 1.69 each on average. These counts move charge from anions to cations, so they compare only between sites with like neighbours, and to about 0.03 electron. In our tests an imbalance of under 0.2 electron followed the gradient poorly.", "Where the asymmetry is near 1, Vzz's sign and axis say little.", "The remaining notes are on the crystal's structure and ground state.", "The crystal lies 13 meV per atom above another structure of this formula, a measured one (COD 2106385) in space group R-3m."]}, "run_times": {"this_property": ["r²SCAN single point with electric field gradients (12 atoms, 240 k-points): 9 s on 4 vCPUs (AMD EPYC).", "r²SCAN single point (12 atoms, 240 k-points): 8 s on 4 vCPUs (AMD EPYC).", "Together these used 68 vCPU-seconds."]}}